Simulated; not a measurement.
{"material": "monolayer SnSe₂ on In(101)", "family": "contacts to monolayer semiconductors", "design": {"channel": "SnSe2", "contact": "In", "face": null}, "system": "monolayer SnSe₂ on In(101)", "channel": "SnSe₂", "contact": "In", "contact_structure": "body-centred tetragonal", "contact_face": "(101)", "method": "One unstrained sheet on a slab of the contact, relaxed in r²SCAN+rVV10 by our DFT code, with 0.1 eV of Gaussian smearing, from a structure that the learned potential PET-MAD had chosen and relaxed. The Fermi level and the electrostatic potential are from r²SCAN+rVV10 single points in our DFT code. The work of separation is from r²SCAN+rVV10 single points on the whole and its two parts, in our DFT code. The free sheet's HSE06 band edges, from our DFT code, with corrections for spin–orbit coupling and the k-mesh from r²SCAN+rVV10 in VASP 6.6.1 (our patched build), are placed by the electrostatic potential at the sheet's innermost atoms. The values are the cells' weighted mean. The sheet can shift the work function even of this contact's underside, so that is taken from a single point on each bare slab, with the contact's atoms left in place, in r²SCAN+rVV10 in our DFT code. The change in the vacuum level is counted from that bare underside too, so it includes any change that the sheet makes by moving the contact's top atoms.", "check_against_measurements": {"summary": "Against published spectra of 18 monolayers on clean conductors (such as those of Bruix et al.), hole barriers were 0.20 eV off (root mean square, and 0.64 at worst), and the change from one channel to another 0.13 eV off, while three monolayer transistors' electron barriers (Xing et al. and Liu et al.) were 0.16 to 0.63 eV under the calculated ones. The change from one contact to another is much less sure: in those spectra it was 0.23 eV off, no better than predicting no change (0.20), and in devices, mostly of thicker flakes that were calculated as one sheet, it was 0.34 eV off against 0.42, a gain that rests on one laboratory's series, with only 5 of 14 large calculated changes measured at half their size or more. One more measured contact gave no result, as its relaxation didn't settle. A later comparison, with one spectrum each of MoSSe, WSSe, PtTe₂, phosphorene, arsenene and PbI₂ (such as that of Sakano et al.), was worse: their hole barriers were 0.38 eV off (0.73 for phosphorene), and a change of channel 0.41 eV, against 0.73 for predicting none. Beyond those, only the dichalcogenides of Mo and W, PtSe₂, InSe and GaSe were compared. The other properties, the metallic compounds and most of the other contacts weren't.", "properties": {"electron barrier": {"bar": "missed, with an error of 0.23 eV in a change of contact in spectra, against 0.20 for predicting no change, though it met the bar in devices and, over all the spectra, for a change of channel", "least_change_taken_as_resolved": "0.45 eV"}, "hole barrier": {"bar": "missed, with an error of 0.23 eV in a change of contact in spectra, against 0.20 for predicting no change, though it met the bar in devices and, over all the spectra, for a change of channel", "least_change_taken_as_resolved": "0.45 eV"}}, "failed": {"a barrier's change between two contacts, against spectra": "an error in a change of 0.23 eV, against a bar of 0.40 and 0.20 for predicting no change, though it beat that against devices"}}, "limits": "This is an ideal, clean and static contact to an undoped sheet, unlike a metal that is evaporated straight onto one. The free sheet's edges are moved rigidly, which leaves out the contact's screening of the gap and the mixing of their states. Barriers read from transistors can be far lower. Only pure Fe, Co and Ni have spin, and no charge density wave is looked for, though a contact's free top layer can relax into one. A thin slab's work function and the change in its vacuum level swing with its thickness, and the sheet can settle differently on each slab. Here the two slabs' changes are 0.11 eV apart (2.7% of the work function).", "definitions": "The electron barrier is the sheet's conduction edge less the Fermi level, and the hole barrier the Fermi level less its valence edge. The spacing is between the two facing planes of atoms. The work of separation parts the two without letting either relax.", "free_sheet": {"structure": "1T", "lattice_A": [3.816, 3.816], "ionisation_energy_eV": 6.482, "electron_affinity_eV": 5.047}, "values": {"electron_barrier_eV": 0.042, "hole_barrier_eV": 1.393, "work_function_of_slab_underside_eV": 3.956, "vacuum_level_change_on_adding_sheet_eV": 1.094, "rigid_work_of_separation_J_per_m2": 0.86, "spacing_between_outer_planes_A": 2.511}, "cells": [{"contact_thickness": "4 planes", "contact_strains": [0.0295, -0.0341], "area_A2": 37.84, "weight": 0.5, "values": {"electron_barrier_eV": 0.048, "hole_barrier_eV": 1.387, "work_function_of_slab_underside_eV": 3.901, "vacuum_level_change_on_adding_sheet_eV": 1.147, "rigid_work_of_separation_J_per_m2": 0.896, "spacing_between_outer_planes_A": 2.508}, "largest_force_eV_per_A": 0.01, "structure_from_learned_potential": {"cell_A": [[0.0, 6.61, 0.0], [-5.724, -3.305, 0.0], [0.0, 0.0, 28.063]], "symbols": ["Sn", "Se", "Se", "Sn", "Se", "Se", "Sn", "Se", "Se", "In", "In", "In", "In", "In", "In", "In", "In", "In", "In", "In", "In", "In", "In", "In", "In"], "positions_A": [[-7.438, 4.312, 19.498], [-7.423, 6.509, 21.061], [-5.52, 5.421, 17.723], [-3.602, 4.311, 19.506], [-3.611, 6.512, 21.063], [-1.714, 5.394, 17.725], [-5.516, 7.598, 19.501], [-5.522, 9.813, 21.039], [-3.603, 8.704, 17.725], [0.192, 3.415, 15.107], [-2.494, 1.477, 15.116], [0.199, -0.1, 15.698], [-2.865, -1.81, 15.124], [-1.68, 3.305, 12.403], [-4.542, 1.652, 12.403], [-1.68, 0.0, 12.403], [-4.542, -1.652, 12.403], [-3.359, 3.305, 9.726], [-0.497, 4.957, 9.726], [-3.359, 0.0, 9.726], [-0.497, 1.652, 9.726], [-5.039, 3.305, 7.0], [-2.177, 4.957, 7.0], [-5.039, 0.0, 7.0], [-2.177, 1.652, 7.0]]}, "structure_after_dft": {"cell_A": [[0.0, 6.61, 0.0], [-5.724, -3.305, 0.0], [0.0, 0.0, 28.063]], "symbols": ["Sn", "Se", "Se", "Sn", "Se", "Se", "Sn", "Se", "Se", "In", "In", "In", "In", "In", "In", "In", "In", "In", "In", "In", "In", "In", "In", "In", "In"], "positions_A": [[-7.441, 4.309, 19.508], [-7.435, 6.514, 21.064], [-5.516, 5.414, 17.761], [-3.61, 4.314, 19.503], [-3.612, 6.504, 21.076], [-1.708, 5.413, 17.764], [-5.518, 7.599, 19.51], [-5.522, 9.812, 21.052], [-3.619, 8.709, 17.761], [0.225, 3.39, 15.094], [-2.513, 1.519, 15.088], [0.207, -0.084, 15.738], [-2.796, -1.784, 15.094], [-1.68, 3.305, 12.39], [-4.542, 1.652, 12.39], [-1.68, 0.0, 12.39], [-4.542, -1.652, 12.39], [-3.359, 3.305, 9.698], [-0.497, 4.957, 9.698], [-3.359, 0.0, 9.698], [-0.497, 1.652, 9.698], [-5.039, 3.305, 7.002], [-2.177, 4.957, 7.002], [-5.039, 0.0, 7.002], [-2.177, 1.652, 7.002]]}}, {"contact_thickness": "5 planes", "contact_strains": [0.0295, -0.0341], "area_A2": 37.84, "weight": 0.5, "values": {"electron_barrier_eV": 0.035, "hole_barrier_eV": 1.4, "work_function_of_slab_underside_eV": 4.012, "vacuum_level_change_on_adding_sheet_eV": 1.041, "rigid_work_of_separation_J_per_m2": 0.824, "spacing_between_outer_planes_A": 2.514}, "largest_force_eV_per_A": 0.038, "structure_from_learned_potential": {"cell_A": [[0.0, 6.61, 0.0], [-5.724, -3.305, 0.0], [0.0, 0.0, 30.779]], "symbols": ["Sn", "Se", "Se", "Sn", "Se", "Se", "Sn", "Se", "Se", "In", "In", "In", "In", "In", "In", "In", "In", "In", "In", "In", "In", "In", "In", "In", "In", "In", "In", "In", "In"], "positions_A": [[-4.653, -0.621, 22.213], [-4.639, 1.574, 23.778], [-2.733, 0.488, 20.436], [-0.815, -0.624, 22.224], [-0.822, 1.578, 23.779], [1.07, 0.462, 20.437], [-2.729, 2.664, 22.221], [-2.737, 4.882, 23.756], [-0.814, 3.772, 20.436], [0.291, 3.159, 17.827], [-2.733, 1.796, 17.844], [-0.065, -0.139, 17.855], [-2.745, -1.722, 18.412], [-1.68, 3.305, 15.12], [-4.542, 1.652, 15.12], [-1.68, 0.0, 15.12], [-4.542, -1.652, 15.12], [-3.359, 3.305, 12.405], [-0.497, 4.957, 12.405], [-3.359, 0.0, 12.405], [-0.497, 1.652, 12.405], [-5.039, 3.305, 9.736], [-2.177, 4.957, 9.736], [-5.039, 0.0, 9.736], [-2.177, 1.652, 9.736], [-0.994, 0.0, 7.0], [-3.857, -1.652, 7.0], [-0.994, 3.305, 7.0], [-3.857, 1.652, 7.0]]}, "structure_after_dft": {"cell_A": [[0.0, 6.61, 0.0], [-5.724, -3.305, 0.0], [0.0, 0.0, 30.779]], "symbols": ["Sn", "Se", "Se", "Sn", "Se", "Se", "Sn", "Se", "Se", "In", "In", "In", "In", "In", "In", "In", "In", "In", "In", "In", "In", "In", "In", "In", "In", "In", "In", "In", "In"], "positions_A": [[-4.659, -0.618, 22.159], [-4.643, 1.581, 23.721], [-2.718, 0.476, 20.428], [-0.812, -0.613, 22.158], [-0.824, 1.575, 23.734], [1.085, 0.484, 20.428], [-2.729, 2.663, 22.166], [-2.733, 4.888, 23.696], [-0.832, 3.773, 20.422], [0.28, 3.195, 17.788], [-2.699, 1.754, 17.799], [0.023, -0.122, 17.794], [-2.727, -1.702, 18.269], [-1.68, 3.305, 15.116], [-4.542, 1.652, 15.116], [-1.68, 0.0, 15.116], [-4.542, -1.652, 15.116], [-3.359, 3.305, 12.43], [-0.497, 4.957, 12.43], [-3.359, 0.0, 12.43], [-0.497, 1.652, 12.43], [-5.039, 3.305, 9.775], [-2.177, 4.957, 9.775], [-5.039, 0.0, 9.775], [-2.177, 1.652, 9.775], [-0.994, 0.0, 7.099], [-3.857, -1.652, 7.099], [-0.994, 3.305, 7.099], [-3.857, 1.652, 7.099]]}}], "notes_on_the_results": {"notes": ["in the first cell, the contact's top atoms have rearranged, by up to 0.48 Å over the learned potential's relaxation and DFT's, while the slab's underside was held flat, so the barriers and the step in the vacuum level include any change that this makes in the contact", "in the slab's own method the sheet's conduction edge lies at −0.15 eV from the Fermi level, so with 0.1 eV of smearing electrons enter that band and hold the Fermi level there; the electron barrier uses HSE06's edge with its spin–orbit shift, which lies at +0.19 eV from that one"]}, "run_times": ["starting structure from the learned potential PET-MAD, 2 runs (25 to 29 atoms): 20 to 31 s each on 16 vCPUs (AMD EPYC).", "r²SCAN+rVV10 relaxation in our DFT code, 2 runs (25 to 29 atoms): 59 to 131 s each on 16 vCPUs (AMD EPYC, Intel Xeon).", "r²SCAN+rVV10 single point in our DFT code, 2 runs (25 to 29 atoms): 66 to 141 s each on 16 vCPUs (AMD EPYC, Intel Xeon).", "r²SCAN+rVV10 single points on the whole and its two parts in our DFT code, 2 runs (25 to 29 atoms): 165 to 174 s each on 16 vCPUs (Intel Xeon).", "single point in r²SCAN+rVV10, in our DFT code, 2 runs (16 to 20 atoms): 26 to 33 s each on 8 vCPUs (AMD EPYC)."]}